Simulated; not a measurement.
{"formula": "SrMg3SiN4", "space_group": "I4_1/a", "property": "relaxed structure and ground state", "method": {"name": "HSEsol", "program": "dft", "in_general": "The crystal is relaxed with density functional theory in a plane-wave PAW code, using HSEsol, a hybrid of PBEsol with a quarter of exact exchange at short range, with spin. DFT starts from a learned potential's guess (PET-MAD or PET-OMat) where that lies near the starting structure, and from the starting structure too where the guess goes far. A few collinear magnetic orders are tried wherever a moment survives, and the relaxation keeps the starting symmetry unless such an order lowers it. All this is at 0 K, for perfectly ordered crystals, without zero-point energy, spin–orbit coupling, a Hubbard U or long-range dispersion forces. Here r²SCAN relaxes each crystal first and searches its magnetic orders. HSEsol then relaxes it again on a coarser k-mesh, and its energy is corrected to the usual mesh by the change that r²SCAN shows between the two. In HSE06, where we tested it, that leaves an error of about 2 meV per atom in an insulator, and up to 20 in a metal. Where both functionals give a crystal no moments and a gap of over 0.15 eV, and r²SCAN shows that the coarser mesh displaces its structure, that is corrected in the same way.", "caveats": ["HSEsol keeps HSE06's screening length, which HSE06's authors chose partly by its agreement with 13 solids' measured band gaps, and this crystal may have been among them."]}, "structure": {"origin_choice": 2, "cell": {"a": 11.438, "c": 13.452}, "sites": [["Sr", "16f", 0.2392, 0.0122, 0.3262], ["Mg", "16f", 0.0028, 0.3896, 0.8206], ["Mg", "16f", 0.0208, 0.4103, 0.5603], ["Mg", "16f", 0.0266, 0.4047, 0.0621], ["Si", "16f", 0.0359, 0.4273, 0.3061], ["N", "16f", 0.0437, 0.0962, 0.4168], ["N", "16f", 0.0536, 0.0762, 0.1999], ["N", "16f", 0.0809, 0.0751, 0.6856], ["N", "16f", 0.0939, 0.0856, 0.9488]], "relaxed_in": "HSEsol", "starting_structure": "a measured one from the Crystallography Open Database", "before_relaxation": {"space_group": "I4_1/a", "origin_choice": 2, "cell": {"a": 11.495, "c": 13.512}, "sites": [["Sr", "16f", 0.2409, 0.0068, 0.3196], ["Mg", "16f", 0.0063, 0.3931, 0.8193], ["Mg", "16f", 0.0213, 0.4104, 0.5607], ["Mg", "16f", 0.0249, 0.4056, 0.0623], ["Si", "16f", 0.0331, 0.4247, 0.3075], ["N", "16f", 0.0473, 0.0947, 0.4196], ["N", "16f", 0.0554, 0.0783, 0.1985], ["N", "16f", 0.0786, 0.0765, 0.6862], ["N", "16f", 0.0904, 0.0852, 0.9469]]}}, "values": {"volume_Å3_per_atom": 12.22, "density_g_per_cm3": 3.69, "formation_energy_eV_per_atom": -1.136, "band_gap_eV": 3.86, "least_direct_gap_eV": 4.22, "magnetic_order": "none"}, "measured": ["Measured at an unlisted temperature: a = 11.495 Å and c = 13.512 Å (Schmiechen et al., Chemistry of Materials, 2014; COD 4001936). The relaxed volume is 1.4% smaller. In the measured cell, the relaxed fractional coordinates put every atom within 0.11 Å of its measured place."], "notes_on_the_results": {"notes": ["Relaxed SrMg₃SiN₄: space group I4_1/a, 72 atoms in the primitive cell, 12.22 Å³ per atom, 3.69 g/cm³", "Neighbours: Sr has 8 N (7 at 2.62 to 2.97 and 1 at 3.43 Å), 7 Mg at 3.15 to 3.37 Å, 3 Si (1 at 3.18, 1 at 3.20 and 1 at 3.23 Å) and 2 Sr at 3.37 Å [2 more N at 3.69 to 3.71 Å]. Mg1 has 5 N (4 at 2.05 to 2.23 and 1 at 2.76 Å) and 1 Si at 2.74 Å. Mg2 has 4 N at 1.98 to 2.16 Å [MgN₄, with angles of 83 to 125°]. Mg3 has 4 N at 2.05 to 2.21 Å [MgN₄, with angles of 97 to 121°]. Si has 4 N (1 at 1.75, 1 at 1.76 and 2 at 1.77 Å) [SiN₄ tetrahedron, angles 104 to 116°]. N1 has 1 Si at 1.77 Å, 4 Mg (3 at 2.05 to 2.16 and 1 at 2.76 Å) and 2 Sr at 2.72 and 3.43 Å. N2 and N4 have 1 Si at 1.75 to 1.76 Å, 3 Mg at 2.05 to 2.23 Å and 2 Sr at 2.62 to 2.86 Å. N3 has 1 Si at 1.77 Å, 3 Mg (1 at 1.98, 1 at 2.06 and 1 at 2.09 Å) and 2 Sr at 2.65 and 2.97 Å. The shortest Mg–Mg distance is 2.66 Å and Mg–Si 2.66 Å.", "Formation energy: −1.136 eV per atom, from fcc Sr (space group Fm-3m, ferromagnetic in the lowest state that our search found in HSEsol, unlike the real metal), hcp Mg (space group P6_3/mmc), Si (space group Fd-3m) and N₂ molecules.", "Magnetism: no moments.", "r²SCAN had relaxed the crystal to 12.48 Å³ per atom.", "Band gap (HSEsol): 3.86 eV, indirect, from a point near k = (0, 0, 0.83) to Γ. The least direct gap is 4.22 eV, at Γ. On this structure r²SCAN's gap is 3.31 eV, and its least direct gap is 3.64 eV. Here k is in the reciprocal axes of the conventional cell."]}, "run_times": {"this_calculation": ["The learned potential PET-MAD, first guess at the structure, which DFT may not use (72 atoms): 14 s on 4 vCPUs (AMD EPYC).", "r²SCAN single point, 2 runs (72 atoms): 37 s (4 k-points) and 64 s (16 k-points, spin-polarised) on 4 vCPUs (Intel Xeon).", "r²SCAN single point, 2 runs (72 atoms, 4×4×4 k-mesh): 22 to 27 s each on 16 vCPUs (AMD EPYC).", "r²SCAN relaxation (72 atoms, 16 k-points, 5 steps): 4 s on one H100 GPU.", "HSEsol relaxation (72 atoms, 4 k-points, 6 steps): 12 min on 16 vCPUs (AMD EPYC).", "r²SCAN single point with band energies, 3 runs (72 atoms, 16 k-points): from 16 s (bands at 6 k-points) to 26 s (bands at 15 k-points) on 16 vCPUs (Intel Xeon), summing to 65 s.", "HSEsol single point with band energies (72 atoms, 2×2×2 k-mesh, bands at 2 k-points): 2.2 min on 32 vCPUs (AMD EPYC).", "Together these used 5.0 vCPU-hours and 4 s of an H100."]}}